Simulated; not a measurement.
{"material": "amorphous In₄₀Zn₄₀Ga₁₀Sn₁₀ oxide", "nominal_atomic_percent": {"Ga": 4.26, "In": 17.02, "O": 57.45, "Sn": 4.26, "Zn": 17.02}, "how_its_cells_were_made": "The learned potential PET-MAD-S 1.6 cooled 6 melts of about 101 atoms (starting temperature 2800 to 3200 K) at 61 to 71 K/ps, with its pressure corrected to DFT's, to 45% of their starting temperature, and then to 300 K in a few ps. VASP, in r²SCAN+rVV10 without spin, then relaxed each glass's atoms and volume at 0 K. Springs kept the hot anions from pairing. So fast a quench leaves more disorder than a real glass has, and the composition may really crystallise or unmix.", "cell": "Number 6 of 6. One cell's values scatter about the glass's.", "atoms_in_the_cell": {"Ga": 4, "In": 16, "O": 57, "Sn": 5, "Zn": 17}, "structure": {"method": "A learned potential's quench, last relaxed in r²SCAN+rVV10 by our DFT code.", "cubic_cell_side_angstrom": 10.764, "positions_angstrom": {"Ga": [[3.88, 2.4, 6.14], [6.33, 7.66, 8.86], [2.0, 1.31, 8.1], [7.33, 2.97, 0.68]], "In": [[7.25, 2.24, 5.17], [1.11, 2.28, 4.89], [1.5, 6.83, 10.19], [3.99, 7.73, 6.7], [10.24, 0.98, 10.24], [9.5, 0.3, 7.44], [6.4, 7.25, 1.08], [6.98, 4.98, 3.2], [4.38, 1.83, 10.47], [8.97, 5.3, 10.19], [3.82, 9.46, 9.84], [1.44, 1.64, 1.85], [3.27, 10.21, 4.48], [9.61, 7.21, 7.24], [1.12, 8.95, 7.65], [7.12, 5.75, 6.51]], "O": [[8.48, 9.55, 3.64], [2.51, 8.53, 3.22], [0.43, 3.22, 2.88], [7.81, 7.11, 10.24], [10.18, 1.19, 5.59], [3.23, 2.78, 1.61], [8.89, 6.67, 5.21], [5.9, 6.04, 4.85], [4.79, 0.41, 3.43], [0.24, 6.18, 3.49], [5.8, 3.44, 4.06], [3.83, 4.09, 6.82], [7.38, 3.94, 9.85], [7.58, 0.96, 6.95], [1.38, 3.0, 8.12], [6.31, 1.48, 9.55], [8.32, 4.3, 1.58], [3.25, 3.07, 4.43], [5.11, 8.26, 2.42], [6.93, 3.7, 6.81], [8.62, 1.63, 0.71], [2.32, 9.0, 5.87], [5.09, 7.71, 10.3], [1.77, 0.68, 3.61], [3.52, 0.7, 8.87], [8.45, 3.99, 4.44], [2.5, 5.9, 1.27], [3.88, 3.78, 9.99], [0.13, 8.77, 3.96], [3.08, 6.32, 5.32], [5.84, 9.51, 8.56], [2.92, 8.28, 8.42], [7.53, 7.0, 2.83], [5.11, 9.08, 5.54], [4.13, 10.75, 0.64], [0.19, 5.12, 0.05], [5.29, 6.39, 7.79], [0.8, 6.89, 6.48], [8.12, 1.54, 3.37], [2.47, 1.2, 6.27], [5.57, 5.38, 1.67], [2.19, 8.57, 0.4], [10.02, 9.25, 6.62], [10.68, 7.79, 9.1], [10.57, 0.03, 1.5], [9.38, 2.22, 8.56], [10.0, 8.02, 1.42], [7.14, 9.85, 1.02], [5.34, 1.37, 5.94], [0.66, 0.1, 8.5], [9.27, 5.21, 8.03], [0.53, 4.07, 5.86], [7.58, 7.53, 7.49], [5.81, 2.29, 1.37], [1.16, 2.09, 10.66], [8.92, 10.21, 9.49], [2.24, 5.52, 8.77]], "Sn": [[1.52, 7.46, 4.65], [8.55, 0.07, 2.09], [7.4, 2.57, 8.35], [4.56, 2.32, 3.0], [9.33, 7.65, 3.33]], "Zn": [[10.4, 3.68, 7.62], [5.89, 7.89, 4.15], [1.71, 3.84, 9.84], [3.97, 4.67, 0.96], [10.01, 5.07, 4.89], [0.9, 9.1, 1.88], [5.85, 10.51, 6.87], [9.27, 3.06, 2.86], [4.32, 4.83, 5.0], [0.83, 5.03, 1.97], [3.38, 7.6, 1.77], [7.01, 10.47, 9.89], [9.35, 8.49, 10.4], [10.03, 10.25, 4.8], [1.9, 5.13, 6.85], [5.39, 10.13, 1.92], [4.17, 5.0, 8.55]]}}, "density": {"method": "The volume that VASP's r²SCAN+rVV10 gave after the learned potential's quench.", "known_error": "It was 4% from the measured density (root mean square) in 45 oxide glasses and dense films.", "g_per_cm3": 6.3}, "thermal_conductivity": {"method": "Calculated by the harmonic theory of Allen and Feldman, in r²SCAN+rVV10 without spin, by our plane-wave PAW DFT code. That relaxed the cell's atoms again at its volume, to 0.003 eV/Å, and found its force constants by perturbation theory, at 500 eV and Γ. They were interpolated to 4×4×4 wavevectors, with the long-ranged forces of the Born charges. A mode's diffusivity sums its couplings to the others by the heat flux, and we gave that sum's delta function a Gaussian's standard deviation of 1 meV, which is four spacings of the lower half of the modes. The modes have Bose–Einstein statistics, and the structure is frozen at every temperature. Anharmonicity, the long free paths of sound waves, any electrons' heat and a film's interfaces are left out.", "known_error": "It usually reads low, and it failed its check on films. For about 55 bulk oxide glasses at room temperature, it gave a median 0.8 of the measured value, and 0.65 to 1.1 for eight in ten. About a quarter of those were measured as diffusivities, which we multiplied by our own heat capacities. For 19 oxide and nitride films the median was 0.8 too, but that range was 0.5 to 1.6, and it predicted the changes between one laboratory's films no better than assuming none. In–Zn and In–Ga–Zn oxides read 0.45 to 0.75, and no oxide of Hf or Zr could be checked. Other temperatures are nearly unchecked, and the cold values can be much lower still, as Si₃N₄'s was at 100 K.", "at_300_k_w_per_m_k": 0.791, "along_x_y_and_z_at_300_k_w_per_m_k": [0.73, 0.798, 0.846], "by_temperature_w_per_m_k": {"100 K": 0.458, "150 K": 0.596, "200 K": 0.688, "250 K": 0.749, "300 K": 0.791, "400 K": 0.841, "500 K": 0.868, "600 K": 0.884}}, "dielectric_response": {"method": "Perturbation theory in r²SCAN+rVV10 by our DFT code, on a shifted 2×2×2 mesh, with the ions' part from the harmonic modes at Γ. One soft mode can dominate that part in a cell.", "known_error": "These weren't themselves checked against measurements. In 356 oxide cells both constants were a median 2% above those of a method in VASP, whose static constant erred by about 25% against measured oxides. That one was 1.6 to 1.8 times too high for five of nine films with much La or Zr, and only 0.4 to 0.6 of the four highest measured constants, those of Nb₂O₅, SrTa₂O₆, LaLuO₃ and a bismuth borate.", "electronic_dielectric_constant": 4.32, "static_dielectric_constant": 14.9, "mean_born_charges_e": {"Ga": 2.85, "In": 3.26, "O": -2.1, "Sn": 3.85, "Zn": 2.15}}, "run_times": ["r²SCAN+rVV10 relaxation, perturbation theory with a field and Allen–Feldman sums in our DFT code (99 atoms): 691 s on 16 vCPUs (AMD EPYC)."]}